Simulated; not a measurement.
{"property": "core-level binding energies and their shifts (XPS)", "surface": "bare amorphous InGaZnO₄", "species": "aniline (aniline), adsorbed whole. Its N is bonded to 1 Zn of the surface. It donates 1 hydrogen bond.", "structure_from": "r²SCAN+rVV10 in our DFT code relaxed it, after a search with a learned potential. It's the lowest structure found in which the adsorbate stays whole, and its reactions, which may lead lower, weren't searched for. In that functional it lies at -2.05 eV from the clean slab and the free adsorbate.", "slab": "The slab was cut from a glass that the learned potential PET-MAD-S 1.6 quenched from the melt, and that r²SCAN+rVV10 relaxed to zero stress. Its lower part is held, and carries three split water molecules. That potential placed the water, and annealed the slab, and r²SCAN+rVV10 then chose among several forms. Here its cell has 51 O, 12 Zn, 12 In, 12 Ga, 13 H, N and 6 C in all, on 1.16 nm², which makes 0.86 of the added species per nm². This is one patch of 1.2 nm² of one glass, whose sites differ from each other and from other patches'.", "definition": "A binding energy is the energy that takes one electron out of that atom's core shell, with the other electrons relaxed and the nuclei held, as in the main line of an X-ray photoelectron spectrum (XPS). It counts from the clean face's vacuum level, with the substrate's own lines held where they are on the clean face, as spectra are aligned in practice. A measured spectrum counts from the sample's Fermi level, and so lies several eV lower, so it's the distances between the lines here, the substrate's included, that compare with one. A shift is this line less the other, so that a positive one is a higher binding energy. Its initial-state part is the change in the depth of the shell's Kohn–Sham level without a hole, and its final-state part is the rest, which is negative where the hole is better screened. Satellites, multiplets and vibrations are left out.", "method": "Plane-wave PAW DFT in VASP 6.6.1, in r²SCAN, HSE06 and PBEsol, all on that one structure, with a cutoff of 450 eV, real-space projectors, Gaussian smearing of 0.05 eV, the Γ point, and the Coulomb kernel cut off across the vacuum. The PAW files are O, Zn, In_d, Ga_d, H, N_GW and C. Each energy is the difference of two self-consistent total energies, with and without the hole (ΔSCF). The hole is spherical and has no spin, and the rest of the core is frozen. The runs have no spin. The electron leaves the slab. Our own classical correction turns the thin slab, with a hole in every cell, into a thick solid with one hole. It treats the hole as a charge in a layered dielectric (after Komsa and Pasquarello, Phys. Rev. Lett. 110, 095505, 2013), whose permittivity is the slab's own answer to a field in r²SCAN. With a hole the bands' fillings are held, with few or no empty bands, so VASP's warnings of too few bands and of their order are expected. The energy is minimised until a step gains under 3 meV, or for at most 16 steps (twice, if those still gain over 30), in PBEsol from the ground state's orbitals, and then in each other functional from the last one's. That aims at the state which grows out of the ground state, though where the hole pulls an empty level down, electrons can drift into it. Charges are Bader's, from critic2, and count the hole's own. They're only a rough guide to a shift, since a hole makes its atom's basin swell, and the border between two atoms of one element moves easily. So a species' gain of Bader electrons overstates what the hole draws from the slab, most of all where its atom is bonded to the surface. A bond here is a distance within about 0.4 Å of the sum of two covalent radii.", "scale": "The calculation gives only differences, so each functional is made to match one measured line of each element, which no shift depends on: N 1s at 405.52 eV in NH3 gas (as given by Jana and Herbert, 2023); C 1s at 290.84 eV in CH4 gas (as given by Wang and Chong, 2025); Zn 2p3/2 at 1021.8 eV from the Fermi level in zinc (as given by the X-Ray Data Booklet), with HSE06 made to match r²SCAN on ZnMe2 gas instead; Ga 2p3/2 at 1116.4 eV from the Fermi level in gallium (as given by the X-Ray Data Booklet), with HSE06 made to match r²SCAN on GaMe3 gas instead; In 3d5/2 at 443.9 eV from the Fermi level in indium (as given by the X-Ray Data Booklet), with HSE06 made to match r²SCAN on InMe3 gas instead; O 1s at 539.9 eV in H2O gas (as given by Ozaki et al., 2016). ", "known_errors": "Our lab check was on OH, water and small molecules on oxides, half of them on TiO₂. r²SCAN missed 14 measured shifts between two lines of one element in one sample by 0.30 eV on average, or 11% of their mean size (HSE06 by 0.31 eV and PBEsol by 0.29 eV), and by 1.1 at most, and had the right sign in 14 of the 14 of 0.2 eV or more. It missed 4 distances between lines of unlike elements by 0.34 eV on average, or 0.16% (HSE06 by 0.26 eV and PBEsol by 0.53 eV), and by 0.5 at most. That met our own marks. It had no case like this one, with such a species on this sort of substrate, so these values' errors may be larger. The scale of Zn, Ga and In is set in a metallic crystal, and carries over to other materials less well. On such scales r²SCAN's binding energies of gases were off from measurements by -0.1 to +0.1 eV for Sn, -1.2 to -0.3 eV for Ti, -1.1 to -0.3 eV for Cr, +0.3 to +0.4 eV for Fe and +0.2 to +0.9 eV for Co (at most 0.3%), and no other element was tested. A distance between such a line and another element's has that error too, and shifts between like compounds should be surer. On the molecules by which we chose the PAW files, r²SCAN's shifts differed on average from those of all-electron PySCF, whose whole core relaxes, by 0.04 eV for N (1%; 8 molecules; 0.02 eV in the final-state part alone), 0.05 eV for C (1%; 10 molecules; 0.03 eV in the final-state part alone), 0.14 eV for Zn (6%; 3 molecules; 0.29 eV in the final-state part alone), 0.04 eV for Ga (2%; 4 molecules; 0.29 eV in the final-state part alone), 0.04 eV for In (2%; 3 molecules; 0.08 eV in the final-state part alone) and 0.03 eV for O (2%; 8 molecules; 0.05 eV in the final-state part alone). In tests on a few insulators and semiconductors, a line moved by 0.03 eV on average and 0.16 at most with the holes twice as far apart, at the same coverage (21 holes, in PBEsol); by 0.03 eV on average and 0.10 at most with a thicker slab (9 holes, in PBEsol); by 0.01 eV on average and 0.08 at most with a finer k-mesh (15 holes, in PBEsol); by 0.03 eV on average and 0.13 at most with a cutoff of 600 eV and exact projectors (9 holes, in r²SCAN). Between our thin slabs of one compound, the distance of the substrate's own lines from each other varies by up to about 0.4 eV (0.7 in SrTiO₃). No shift of a surface species from a free molecule was checked against measurements, and such a one also has the error of the face's vacuum level. The lines are for this coverage, and include the field of the species in the other cells. In three PBEsol tests outside metals, a quarter of the coverage moved a line by 0.14 to 0.37 eV, or 14 to 27% of the species' change to the vacuum level. A line also depends on its structure: bonds 0.02 Å shorter moved one molecule's Hf 4f by 0.22 eV.", "substrate": {"about": "Its own lines are of a hole on one atom near the clean slab's middle, which is only 5 Å under its outermost atoms, moved by their initial-state shifts to the mean of that element's atoms there.", "binding_energy_eV": {"In 3d5/2": {"r²SCAN": 450.38, "HSE06": 450.5, "PBEsol": 450.19}, "Ga 2p3/2": {"r²SCAN": 1123.01, "HSE06": 1123.15, "PBEsol": 1122.76}, "Zn 2p3/2": {"r²SCAN": 1027.16, "HSE06": 1027.3, "PBEsol": 1027.0}, "O 1s": {"r²SCAN": 536.04, "HSE06": 536.05, "PBEsol": 536.09}}, "standard_deviation_of_those_atoms'_levels_in_r²SCAN_eV": {"In": 0.25, "Ga": 0.2, "Zn": 0.23, "O": 0.27}, "electronic_permittivity_in_the_slab's_middle_in_r²SCAN": 4.2, "change_of_the_vacuum_level_from_the_clean_face's_in_r²SCAN_eV": -1.03}, "lines": [{"line": "N 1s", "atom": "N1", "which_is": "N in aniline, bonded to 2 H and C, and to Zn of the surface", "atoms_like_it_with_itself": 1, "bond_lengths_ang": {"H": [1.02, 1.03], "C": [1.43], "surface Zn": [2.08]}, "hydrogen_bonds": ["donated to O, 2.06 Å from the H"], "height_over_the_clean_face's_outermost_heavy_atom_ang": 0.4, "binding_energy_eV": {"r²SCAN": 406.43, "HSE06": 406.53, "PBEsol": 406.35}, "shifts": [{"from": "free aniline's N bonded to 2 H and C", "eV": {"r²SCAN": 1.15, "HSE06": 1.26, "PBEsol": 1.04}, "initial-state_part_in_r²SCAN_eV": 2.55, "final-state_part_in_r²SCAN_eV": -1.4}], "in_r²SCAN": {"bader_charge_without_and_with_the_hole_e": [-1.3, -1.27], "species'_gain_of_bader_electrons_with_the_hole": 0.21, "correction_for_the_hole's_images_already_included_eV": 2.89}}, {"line": "C 1s", "atom": "C2", "which_is": "C in aniline, bonded to 2 C and N", "atoms_like_it_with_itself": 1, "bond_lengths_ang": {"C": [1.39, 1.39], "N": [1.43]}, "height_over_the_clean_face's_outermost_heavy_atom_ang": 0.8, "binding_energy_eV": {"r²SCAN": 292.1, "HSE06": 292.24, "PBEsol": 292.04}, "shifts": [{"from": "free aniline's C bonded to N and 2 C", "eV": {"r²SCAN": 0.76, "HSE06": 0.83, "PBEsol": 0.64}, "initial-state_part_in_r²SCAN_eV": 1.98, "final-state_part_in_r²SCAN_eV": -1.22}], "in_r²SCAN": {"bader_charge_without_and_with_the_hole_e": [0.14, -0.88], "species'_gain_of_bader_electrons_with_the_hole": 0.15, "correction_for_the_hole's_images_already_included_eV": 2.98}}, {"line": "C 1s", "atom": "C3", "which_is": "C in aniline, bonded to H and 2 C", "atoms_like_it_with_itself": 5, "bond_lengths_ang": {"H": [1.08], "C": [1.39, 1.39]}, "height_over_the_clean_face's_outermost_heavy_atom_ang": 1.1, "binding_energy_eV": {"r²SCAN": 290.82, "HSE06": 290.95, "PBEsol": 290.79}, "shifts": [{"from": "free aniline's C bonded to H and 2 C (the one at 289.86 eV in r²SCAN, 1.39 and 1.40 Å from its heavy neighbours)", "eV": {"r²SCAN": 0.96, "HSE06": 1.03, "PBEsol": 0.84}, "initial-state_part_in_r²SCAN_eV": 2.0, "final-state_part_in_r²SCAN_eV": -1.04}], "in_r²SCAN": {"bader_charge_without_and_with_the_hole_e": [0.01, -1.28], "species'_gain_of_bader_electrons_with_the_hole": 0.14, "range_of_the_like_atoms'_initial-state_shifts_from_this_one_eV": [-0.2, 0.02], "correction_for_the_hole's_images_already_included_eV": 3.0}}, {"line": "Zn 2p3/2", "atom": "Zn4", "which_is": "surface Zn bonded to 3 O, and to N of the species", "atoms_like_it_with_itself": 1, "bond_lengths_ang": {"O": [1.9, 1.96, 2.02], "species N": [2.08]}, "height_over_the_clean_face's_outermost_heavy_atom_ang": -1.7, "binding_energy_eV": {"r²SCAN": 1027.43, "HSE06": 1027.57, "PBEsol": 1027.3}, "shifts": [{"from": "the substrate's own line", "eV": {"r²SCAN": 0.28, "HSE06": 0.27, "PBEsol": 0.3}, "initial-state_part_in_r²SCAN_eV": 0.24, "final-state_part_in_r²SCAN_eV": 0.04}], "in_r²SCAN": {"bader_charge_without_and_with_the_hole_e": [1.27, 1.86], "correction_for_the_hole's_images_already_included_eV": 2.63}}], "agreement_of_the_functionals": {"shifts_whose_sign_they_agree_on": 4, "shifts_whose_sign_they_disagree_on": 0, "their_mean_span": "0.16 eV, or 20% of the shifts' mean size"}, "clean_face's_top_atoms'_binding_energies_in_r²SCAN_eV": ["Zn bonded to 3 O, 3.0 Å deep: 1027.48", "Zn bonded to 3 O, 1.9 Å deep: 1028.13"], "structure": {"about": "In Å, with z along the outward normal. The atoms with lines are numbered, and the rest of the species and the slab's nearest atoms follow.", "cell_ang": [[10.829, 0.0, 0.0], [0.318, 10.751, 0.0], [0.0, 0.0, 24.0]], "atoms": ["N1 0.00 0.00 0.00", "C2 1.35 -0.02 0.48", "C3 1.97 -1.24 0.78", "Zn4 0.03 0.51 -2.01", "C 3.32 -1.26 1.13", "C 4.04 -0.07 1.20", "C 3.40 1.14 0.93", "C 2.06 1.17 0.56", "H -0.55 0.72 0.46", "H -0.50 -0.90 0.08", "H 1.39 -2.16 0.78", "H 3.79 -2.20 1.35", "H 5.09 -0.09 1.47", "H 3.95 2.07 1.04", "H 1.59 2.12 0.32", "O 0.38 2.36 -2.32", "O -1.84 0.29 -2.53", "O 1.35 -0.77 -2.84", "O -1.73 -2.35 -0.69", "O 2.33 4.24 -0.34", "O 1.15 -3.53 -1.23", "Zn 2.33 -2.24 -1.80", "In 3.77 3.44 -1.51", "Ga -2.25 -1.46 -2.22", "Ga -0.69 -3.54 -1.62", "Ga 0.88 -1.11 -4.61", "In 1.62 2.41 -4.08", "O 4.06 -1.62 -2.02", "O 0.96 0.67 -5.18", "O 5.71 3.71 -1.26", "Ga -0.73 3.78 -2.68", "O -0.98 -2.58 -3.17", "O 3.20 1.88 -2.73", "Zn 3.40 0.04 -2.69", "In -2.61 1.58 -4.04"]}, "run_times": ["the ground state of a slab in VASP, in PBEsol and then r²SCAN and then HSE06, with its answer to a field (107 atoms): 1,317 s on 16 vCPUs (Intel Xeon).", "a core hole of a slab in VASP, in PBEsol and then r²SCAN and then HSE06, 4 runs (107 atoms): 974 to 1,103 s each on 16 vCPUs (AMD EPYC, Intel Xeon)."]}